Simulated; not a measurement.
{"formula": "SrPtCd", "space_group": "Pnma", "property": "Bader charges", "method": {"name": "r²SCAN, with Bader's analysis of the density", "program": "our DFT code", "known_error": "In our tests on over 100 crystals, our DFT code's and VASP's mean charges of an element differed by 0.01 e in the median, and by about 0.3 e at most, in perchlorates, where our DFT code's match a calculation with all the electrons."}, "notes": ["A Bader charge is not an oxidation state: in a salt it's usually smaller, and in an alloy it also counts how the atoms share the space.", "Our own script averages the atoms' charges, and gives any maximum of the density on a bond between two like atoms of a non-metal or metalloid to those atoms.", "Electrons between the atoms, as in an electride, count as an atom's unless the density has a maximum there.", "The values leave out spin–orbit coupling."], "values": {"mean_charges_e": {"Sr": 1.36, "Pt": -1.44, "Cd": 0.08}, "mean_basin_volumes_Å3": {"Sr": 19.0, "Pt": 31.3, "Cd": 22.5}}, "structure": {"cell": {"a": 7.545, "b": 4.483, "c": 8.608}, "sites": [["Sr", "4c", 0.0287, 0.25, 0.1812], ["Pt", "4c", 0.2711, 0.25, 0.8782], ["Cd", "4c", 0.1444, 0.25, 0.5664]], "relaxed_in": "r²SCAN", "starting_structure": "a measured one from the Crystallography Open Database"}, "ground_state": {"method": "r²SCAN", "program": "our DFT code", "energy_above_hull_meV_per_atom": 0, "magnetic_order": "none"}, "run_times": {"this_property": ["Our DFT code, r²SCAN single point with Bader charges (12 atoms, 320 k-points): 15 s on 16 vCPUs (AMD EPYC)."]}}